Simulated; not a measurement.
{"formula": "PbTiO3", "space_group": "P4mm", "property": "a dopant's or impurity's charge states, levels and formation energy", "of": {"defect": "Pt on Ti's site"}, "series": ["Guests on Ti's site in PbTiO3 (P4mm)", "Pt on Ti's site in different crystals"], "results": {"r²SCAN": {"method": {"name": "r²SCAN supercell at one k-point, searched from several starting structures in PBEsol, corrected for its size, and set against HSE06's band edges, with the energies of the states that are stable or nearly so from a larger supercell of 115 atoms", "program": "VASP 6.6.1 for the supercells and the alignment of the band edges, and our DFT code for the host's permittivities, gap in HSE06 and competing phases, with our own scripts for the search, the relaxations and the size correction", "known_error": "As it's run here, against 33 measured levels of 4d and 5d metals on a site (21 in Si or Ge), this method was 0.18 eV off on average, or 14% of the gap (35% at worst), and mostly too high, where guessing mid-gap is 26% off. Any that it didn't find in the gap (5) count as at its edge. That passed our mark. The tests of the method as it's run here weren't blind: the calculation, and our rules for which values count, were refined after results on those cases had been seen, though nothing was fitted to them. Localised holes have come out as much as 0.8 eV too deep, which for Zn in Ga₂O₃ was 108% of the measured depth. Formation energies were checked only for 8 interstitial 3d metals in Si, and were 0.43 eV (16%) from measured ones on average, and mostly too low.", "formation_energies": "They are VASP's, all raised by 0.02 eV, which is our DFT code's difference from it on single points at a charge of 0, each with its own elements. That is because VASP's PAW files here are lighter."}, "values": {"host_band_gap_in_HSE06_eV": 3.06, "stable_charges": [1, 0, -2, -4], "further_charges_may_be_stable": true, "transition_levels": [{"charges": "+1/0", "rests_on": "the carrier's orbital in the distorted cell without it, which avoids self-interaction", "above_valence_band_eV": 0.43, "below_conduction_band_eV": 2.62, "kind": "hole localised at the defect"}, {"charges": "0/-2", "above_valence_band_eV": 1.71, "below_conduction_band_eV": 1.34}, {"charges": "-2/-4", "above_valence_band_eV": 2.07, "below_conduction_band_eV": 0.99}], "formation_energy_with_fermi_level_at_valence_band_top_eV": {"+1": 0.82, "0": 1.25, "-1": 3.05, "-2": 4.67, "-3": 6.99, "-4": 8.81}, "formation_energy_with_fermi_level_in_mid_gap_eV": 1.25, "growth_for_these_energies": {"favours_the_defect": "most", "chemical_potentials_from_elements_at_0_K_eV": {"Pt": -0.12, "Ti": -8.05}, "in_equilibrium_with": ["O₂ gas at 1000 K and 1 bar", "solid PbPt₂O₄ from the Materials Project", "solid PbO from the Materials Project"]}, "unpaired_electrons": {"+1": 1, "0": 0, "-2": 0, "-4": 0}, "capture_of_a_carrier": {"charge_before": -2, "captures": "hole", "zero_phonon_line_eV": 1.62, "relaxation_energy_eV": 1.0, "mean_phonon_energy_meV": 47, "huang_rhys_factor": 21.0, "classical_barrier_to_nonradiative_capture_eV": 0.1, "emission_peak_if_radiative_eV": 0.62, "emission_width_at_300_K_eV": 0.6}}, "bader_charges": {"method": "Bader's partition of r²SCAN's density in our DFT code, on VASP's structures and spins, in units of e. They are usually much smaller than formal charges.", "by_the_cell's_charge": {"0": {"guest": 1.66, "atom_that_it_replaces": 2.28, "nearest_neighbours": [{"element": "O", "count": 6, "mean_charge": -1.13, "in_the_perfect_crystal": -1.24}]}, "−2": {"guest": 0.98, "atom_that_it_replaces": 2.28, "nearest_neighbours": [{"element": "O", "count": 4, "mean_charge": -1.18, "in_the_perfect_crystal": -1.27}]}, "−4": {"guest": 0.1, "atom_that_it_replaces": 2.28, "nearest_neighbours": [{"element": "O", "count": 2, "mean_charge": -1.19, "in_the_perfect_crystal": -1.22}]}}}, "second_code": {"method": "Our DFT code repeated the stable states in r²SCAN as single points on VASP's structures and spins, with its own PAW files and its own energies of the elements. It then searched each for a lower electronic state, with the spin free and the atoms held. The structures, the band edges, any change in a larger supercell and any hydrogen-like estimate are taken from the first calculation, so those aren't checked. For a localised carrier only the closed shell at its structure was repeated, since its energy is taken from that.", "levels_above_valence_band": {"(+1/0)": {"VASP_eV": 0.43, "dft_eV": 0.46, "difference_as_percent_of_the_gap": 0.8}, "(0/−2)": {"VASP_eV": 1.71, "dft_eV": 1.72, "difference_as_percent_of_the_gap": 0.1}, "(−2/−4)": {"VASP_eV": 2.07, "dft_eV": 2.04, "difference_as_percent_of_the_gap": -1.0}}, "formation_energy_from_the_elements_in_mid_gap": {"VASP_eV": 9.16, "dft_eV": 9.18, "difference_as_percent": 0.2}, "search_by_charge": {"0": "It found no state more than 0.05 eV lower.", "−2": "It found no state more than 0.05 eV lower.", "−4": "It found no state more than 0.05 eV lower."}}}, "HSE06": {"method": {"name": "HSE06 supercell at one k-point, with the atoms relaxed from where r²SCAN left them after a search in PBEsol, and also from where the other hybrid did, and corrected for its size, with r²SCAN's changes of energy in a larger supercell of 115 atoms", "program": "Our DFT code, after the semilocal runs in VASP 6.6.1, with our own scripts for the search, the relaxations and the size correction", "known_error": "As it's run here, against 33 measured levels of 4d and 5d metals on a site (21 in Si or Ge), this method was 0.12 eV off on average, or 10% of the gap (32% at worst), and mostly too high, where guessing mid-gap is 26% off. Any that it didn't find in the gap (6) count as at its edge. That passed our mark. The tests of the method as it's run here weren't blind: the calculation, and our rules for which values count, were refined after results on those cases had been seen, though nothing was fitted to them. It usually binds a localised hole less deeply than the study in r²SCAN does."}, "values": {"host_band_gap_eV": 3.12, "stable_charges": [1, 0, -2, -4], "transition_levels": [{"charges": "+1/0", "above_valence_band_eV": 0.21, "below_conduction_band_eV": 2.91}, {"charges": "0/-2", "above_valence_band_eV": 1.66, "below_conduction_band_eV": 1.46}, {"charges": "-2/-4", "above_valence_band_eV": 2.15, "below_conduction_band_eV": 0.96}]}}, "DD-RSH-CAM": {"method": {"name": "DD-RSH-CAM supercell at one k-point, with the atoms relaxed from where r²SCAN left them after a search in PBEsol, and corrected for its size, with r²SCAN's changes of energy in a larger supercell of 115 atoms", "program": "Our DFT code, after the semilocal runs in VASP 6.6.1, with our own scripts for the search, the relaxations and the size correction", "known_error": "As it's run here, against 31 measured levels of 4d and 5d metals on a site (21 in Si or Ge), this method was 0.17 eV off on average, or 13% of the gap (32% at worst), and mostly too high, where guessing mid-gap is 25% off. Any that it didn't find in the gap (6) count as at its edge. That passed our mark. It gave no value for 2 more. The tests of the method as it's run here weren't blind: the calculation, and our rules for which values count, were refined after results on those cases had been seen, though nothing was fitted to them. Localised holes have come out over 1 eV too deep, which for Li in MgO is over 150% of the measured depth."}, "values": {"host_band_gap_eV": 3.86, "stable_charges": [1, 0, -2, -4], "transition_levels": [{"charges": "+1/0", "above_valence_band_eV": 0.65, "below_conduction_band_eV": 3.21}, {"charges": "0/-2", "above_valence_band_eV": 1.73, "below_conduction_band_eV": 2.13}, {"charges": "-2/-4", "above_valence_band_eV": 2.37, "below_conduction_band_eV": 1.49}]}}}, "agreement": "The functionals r²SCAN, HSE06 and DD-RSH-CAM agree that this defect can turn positive (a donor level) or negative (an acceptor level), and that it is stable at a charge of +1, 0, −2 and −4. A level counts here however deep it is, and needn't dope the crystal. Further charges may be stable in r²SCAN. Of the levels that can be compared, (0/−2) differs most: r²SCAN, HSE06 and DD-RSH-CAM put it 56%, 53% and 45% of the way up their gaps, and differ by 11% of the gap. These results aren't independent: the hybrids start from r²SCAN's structures and spins, or from each other's, and try no other charge, and r²SCAN takes HSE06's band edges.", "formation_energy_from_the_elements_in_mid_gap": {"about": "The guest comes from its element at 0 K, and any atom that it replaces returns to its own, so no compound limits their chemical potentials. The Fermi level is in the middle of HSE06's gap, and each method has its own lowest charge there. The elements have r²SCAN's structures and magnetic orders in each method, but for weak moments and moves worth under 0.05 eV, and any change that r²SCAN found in a larger supercell is added in each. Unless it's noted otherwise, the r²SCAN and rev-vdW-DF2 values are VASP's, shifted by our DFT code's difference from it on single points in r²SCAN. The HSE06 value comes from the same code and supercells as its levels, with no dispersion forces. The rev-vdW-DF2 value comes from single points in VASP on r²SCAN's structures and spins, at each charge within 0.5 eV of the lowest in r²SCAN. HSE06's and rev-vdW-DF2's formation energies haven't been checked against measurements. HSE06's value rests on elemental Pt and Ti, and a hybrid is poorly suited to a metal with partly filled d bands.", "r²SCAN": {"program": "VASP, shifted towards our DFT code", "charge": 0, "energy_eV": 9.18}, "HSE06": {"program": "our DFT code", "charge": 0, "energy_eV": 9.24, "by_charge_with_fermi_level_at_valence_band_top_eV": {"+1": 9.03, "0": 9.24, "−2": 12.55, "−4": 16.86}}, "rev-vdW-DF2": {"program": "VASP, shifted towards our DFT code", "charge": 0, "energy_eV": 8.83}, "agreement": {"on_the_sign": "they agree", "spread_eV": 0.41, "spread_as_percent_of_the_mean_size": 5}}, "explaining_quantities": {"about": "These are for the first supercell, and the charges that came out stable, except those whose energy is only an estimate. Each functional relaxes from the last one's structure, and stops once it's predicted to gain under 8 meV more (16 in r²SCAN, after its first step), so distances may be a few hundredths of an Å off its own minimum, or still the last one's. One k-point can split bonds that should be equal, by as much as 6% for a soft centre in a narrow gap, and so a splitting of that size doesn't show a real distortion. A guest's move off its site may be false too. Orbitals are Kohn–Sham ones at the supercell's one k-point, which misses the band edges, and count from that functional's own valence-band top with no correction for the cell's charge, so they aren't transition levels. The nearest atoms needn't all be bonded.", "host_band_edges_on_r²SCAN's_structure_with_the_mean_potentials_aligned": {"r²SCAN": {"valence_band_top_eV": 0.0, "conduction_band_bottom_eV": 2.14}, "HSE06": {"valence_band_top_eV": -0.37, "conduction_band_bottom_eV": 2.69}}, "host_static_permittivity_in_r²SCAN_principal_values": [16.8, 52.2, 52.2], "r²SCAN": {"moments_and_shares": "within VASP's atomic spheres", "nearest_atoms_of_the_replaced_atom_Å": {"O": [1.76, 1.97, 1.97, 1.97, 1.97]}, "by_charge": {"+1": {"nearest_atoms_Å": {"O": [1.88, 1.97, 1.97, 1.99, 2.0, 2.14]}, "guest_off_its_site_Å": 0.37, "largest_move_of_a_host_atom_Å": 0.25, "percent_of_the_trapped_carrier_on_the_guest": 37}, "0": {"nearest_atoms_Å": {"O": [1.97, 2.0, 2.0, 2.0, 2.0, 2.17]}, "guest_off_its_site_Å": 0.35, "largest_move_of_a_host_atom_Å": 0.21, "the_cell's_moment_μB": 0, "highest_filled_orbital": {"eV": -0.19, "percent_on_the_guest": 31}, "lowest_empty_orbital": {"eV": 2.14, "percent_on_the_guest": 42}}, "-2": {"nearest_atoms_Å": {"O": [2.0, 2.0, 2.01, 2.01, 2.71]}, "guest_off_its_site_Å": 0.24, "largest_move_of_a_host_atom_Å": 0.71, "the_cell's_moment_μB": 0, "highest_filled_orbital": {"eV": 0.6, "percent_on_the_guest": 66}, "lowest_empty_orbital": {"eV": 2.3, "percent_on_the_guest": 2}}, "-4": {"nearest_atoms_Å": {"O": [2.01, 2.01, 2.61, 2.63], "Pb": [2.72]}, "guest_off_its_site_Å": 1.14, "largest_move_of_a_host_atom_Å": 0.73, "the_cell's_moment_μB": 0, "highest_filled_orbital": {"eV": 1.0, "percent_on_the_guest": 46}, "lowest_empty_orbital": {"eV": 2.26, "percent_on_the_guest": 0}}}}, "HSE06": {"moments_and_shares": "Hirshfeld's and Voronoi's, in our DFT code", "nearest_atoms_of_the_replaced_atom_Å": {"O": [1.72, 1.98, 1.98, 1.98, 1.98]}, "by_charge": {"+1": {"nearest_atoms_Å": {"O": [1.87, 1.97, 1.98, 1.98, 1.98, 2.1]}, "guest_off_its_site_Å": 0.43, "largest_move_of_a_host_atom_Å": 0.28, "the_cell's_moment_μB": 1, "moment_on_the_guest_μB": 0.22, "highest_filled_orbital": {"eV": -0.45, "percent_on_the_guest": 7}, "lowest_empty_orbital": {"eV": 0.91, "percent_on_the_guest": 20}}, "0": {"nearest_atoms_Å": {"O": [1.96, 1.99, 1.99, 1.99, 1.99, 2.18]}, "guest_off_its_site_Å": 0.37, "largest_move_of_a_host_atom_Å": 0.21, "the_cell's_moment_μB": 0, "highest_filled_orbital": {"eV": -0.38, "percent_on_the_guest": 18}, "lowest_empty_orbital": {"eV": 3.16, "percent_on_the_guest": 35}}, "-2": {"nearest_atoms_Å": {"O": [2.0, 2.0, 2.01, 2.01, 2.75]}, "guest_off_its_site_Å": 0.27, "largest_move_of_a_host_atom_Å": 0.77, "the_cell's_moment_μB": 0, "highest_filled_orbital": {"eV": 0.25, "percent_on_the_guest": 60}, "lowest_empty_orbital": {"eV": 3.25, "percent_on_the_guest": 1}}, "-4": {"nearest_atoms_Å": {"O": [1.98, 2.01, 2.67, 2.68], "Pb": [2.69]}, "guest_off_its_site_Å": 1.15, "largest_move_of_a_host_atom_Å": 0.75, "the_cell's_moment_μB": 0, "highest_filled_orbital": {"eV": 1.09, "percent_on_the_guest": 40}, "lowest_empty_orbital": {"eV": 3.23, "percent_on_the_guest": 0}}}}, "DD-RSH-CAM": {"moments_and_shares": "Hirshfeld's and Voronoi's, in our DFT code", "nearest_atoms_of_the_replaced_atom_Å": {"O": [1.71, 1.98, 1.98, 1.98, 1.98]}, "by_charge": {"+1": {"nearest_atoms_Å": {"O": [1.88, 1.98, 1.99, 1.99, 1.99, 2.08]}, "guest_off_its_site_Å": 0.46, "largest_move_of_a_host_atom_Å": 0.29, "the_cell's_moment_μB": 1, "moment_on_the_guest_μB": 0.11, "highest_filled_orbital": {"eV": -0.47, "percent_on_the_guest": 3}, "lowest_empty_orbital": {"eV": 1.99, "percent_on_the_guest": 10}}, "0": {"nearest_atoms_Å": {"O": [1.94, 1.99, 1.99, 1.99, 1.99, 2.2]}, "guest_off_its_site_Å": 0.37, "largest_move_of_a_host_atom_Å": 0.21, "the_cell's_moment_μB": 0, "highest_filled_orbital": {"eV": -0.5, "percent_on_the_guest": 4}, "lowest_empty_orbital": {"eV": 3.75, "percent_on_the_guest": 36}}, "-2": {"nearest_atoms_Å": {"O": [2.01, 2.01, 2.02, 2.02, 2.77]}, "guest_off_its_site_Å": 0.28, "largest_move_of_a_host_atom_Å": 0.78, "the_cell's_moment_μB": 0, "highest_filled_orbital": {"eV": -0.01, "percent_on_the_guest": 62}, "lowest_empty_orbital": {"eV": 3.96, "percent_on_the_guest": 1}}, "-4": {"nearest_atoms_Å": {"O": [1.97, 2.01, 2.71], "Pb": [2.69, 2.71]}, "guest_off_its_site_Å": 1.17, "largest_move_of_a_host_atom_Å": 0.78, "the_cell's_moment_μB": 0, "highest_filled_orbital": {"eV": 1.15, "percent_on_the_guest": 41}, "lowest_empty_orbital": {"eV": 3.96, "percent_on_the_guest": 0}}}}}, "structure": {"host": {"relaxed_in": "r²SCAN", "relaxed_by": "our DFT code", "cell": {"a": 3.842, "c": 4.483}, "sites": [["Pb", "1a", 0, 0, 0], ["Ti", "1b", 0.5, 0.5, 0.4515], ["O", "1b", 0.5, 0.5, 0.8398], ["O", "2c", 0.5, 0, 0.3487]], "starting_structure": "a measured one from the Crystallography Open Database"}, "defect_in_r²SCAN": {"supercell_vectors_Å": [[7.685, -3.842, 4.483], [3.842, 7.685, -4.483], [-3.842, 7.685, 4.483]], "the_16_nearest_atoms_from_the_guest_by_charge_Å": {"+1": [["O", 0.02, 0.01, 1.88], ["O", 1.96, -0.01, -0.19], ["O", -1.96, 0.01, -0.16], ["O", 0.0, 1.99, -0.14], ["O", 0.0, -1.99, -0.12], ["O", -0.01, -0.01, -2.14], ["Pb", -1.99, -2.02, -1.68], ["Pb", 1.99, 2.01, -1.71], ["Pb", -2.01, 2.03, -1.7], ["Pb", 2.01, -2.02, -1.7], ["Ti", 0.01, 3.86, 0.36], ["Ti", 3.86, 0.01, 0.35], ["Pb", 1.89, -1.91, 2.79], ["Ti", 0.01, -3.86, 0.36], ["Pb", -1.92, -1.9, 2.79], ["Ti", -3.88, 0.01, 0.35]], "0": [["O", 0.01, 0.02, 1.97], ["O", 1.99, -0.01, -0.13], ["O", 0.0, 2.0, -0.13], ["O", -2.0, 0.0, -0.11], ["O", -0.01, -2.0, -0.12], ["O", -0.02, -0.02, -2.17], ["Pb", -2.0, -2.0, -1.67], ["Pb", 1.98, 2.01, -1.71], ["Pb", -2.01, 2.0, -1.68], ["Pb", 2.0, -2.02, -1.7], ["Pb", -1.85, 1.83, 2.71], ["Pb", 1.84, -1.84, 2.71], ["Pb", -1.87, -1.85, 2.72], ["Pb", 1.86, 1.86, 2.75], ["Ti", 3.85, 0.0, 0.34], ["Ti", 0.02, 3.87, 0.32]], "-2": [["O", 2.0, 0.0, -0.07], ["O", -1.99, 0.0, -0.21], ["O", 0.01, 2.01, -0.15], ["O", -0.01, -2.01, -0.14], ["O", -0.03, -0.03, 2.71], ["O", 0.01, -0.05, -2.77], ["Pb", 1.88, -1.93, -1.79], ["Pb", 1.9, 1.95, -1.78], ["Pb", -1.91, 1.91, -1.83], ["Pb", -1.93, -1.94, -1.85], ["Pb", 1.8, 1.79, 2.65], ["Pb", -1.79, -1.8, 2.69], ["Pb", -1.82, 1.81, 2.69], ["Pb", 1.83, -1.83, 2.71], ["Ti", -3.82, 0.01, 0.22], ["Ti", 3.84, -0.01, 0.25]], "-4": [["O", 0.01, 1.27, 1.55], ["O", 0.0, -1.27, -1.56], ["O", -2.08, 0.77, -1.38], ["O", 2.12, 0.82, -1.33], ["Pb", -1.87, -1.14, 1.61], ["Pb", 1.93, -1.11, 1.59], ["Ti", 0.03, -3.05, -0.78], ["O", -0.01, 2.91, -1.23], ["O", 0.05, -3.15, 1.01], ["O", 0.04, -1.13, 3.24], ["Pb", 1.91, -1.01, -2.8], ["Pb", -1.91, -1.03, -2.85], ["Pb", -1.84, 2.7, 1.56], ["Pb", 1.89, 2.67, 1.58], ["Ti", 0.03, 0.85, 3.62], ["O", 0.03, 0.87, -3.62]]}}}, "notes": {"on all the methods": ["Charges from +4 to −4 were calculated, in a supercell of 60 atoms whose images lie 9.7 Å apart. There, at one mean-value k-point, away from Γ, VASP relaxed 105 defect structures with PBEsol, and then, with r²SCAN, the best at each charge that the defect held. A relaxation stops, often at its first step in the second functional, once it is predicted to gain under 4 meV more in the first or 8 meV in the second (16 after its first step), and that gain is counted. One that runs out of steps may have up to 50 meV left. The size correction (after Kumagai and Oba) uses a static permittivity of 17 to 52 by axis. Of the structures in PBEsol, 56 began from random distortions, at charges of +3, +2, +1, 0, −1, −2, −3 and −4, and eleven of these came to no usable end. Where PBEsol left other forms near the best there, the lowest few were relaxed in r²SCAN too. Last, twelve in PBEsol began from the best structure of a nearby charge. That stage found no clearly lower state that is counted.", "An electron that might trap itself beside it wasn't sought.", "Only the nearest neighbours are listed, so longer bonds may be left out.", "Every value leaves out spin–orbit coupling, which in r²SCAN narrows the host's gap by 0.02 eV (1%). It is strong in the 5d shell of Pt, so any level or spin that involves that shell is less sure.", "The host was relaxed with its symmetry kept. On a coarser k-mesh that both codes took, VASP's gap with the supercell's PAW files differs from our DFT code's in HSE06 by −0.065 eV (−2.1%), and in DD-RSH-CAM by −0.062 eV (−1.7%). The conduction-band bottom is set by our DFT code's gap, so depths below it from VASP's cells would change by as much against VASP's own.", "DD-RSH-CAM's share of exact exchange comes from the electronic permittivity in r²SCAN, and wasn't made self-consistent. Fitted to the screening in the random-phase approximation on r²SCAN's bands, its inverse range is 1.40 Å⁻¹.", "The search can still miss a lower structure. In 91 settled defects of a random sample, twelve further random starting structures at each charge that they held lowered the least energy at some Fermi level by over 0.1 eV in 11, in r²SCAN's first supercell. The median of those falls was 0.4 eV (17% of the gap), and the largest 1.9 eV. Counting unstable charges too, 27 of 424 states fell by over 0.1 eV. This record's values include no such further random structures.", "To scale any error here, 0.1 eV is 3.3% of this crystal's gap in HSE06. The tests and other runs of ours that the methods' notes cite mostly used earlier builds of the programs."], "on r²SCAN": ["Aligned by the mean electrostatic potential, HSE06's valence-band top lies 0.37 eV below r²SCAN's, and its conduction-band bottom 0.55 eV above r²SCAN's, whose gap is 2.14 eV with the supercell's settings. Unless it is said below, a deep level stays put while those edges move, so its depth changes by that edge's shift.", "With r²SCAN, VASP also relaxed the states that are stable or nearly so in a larger supercell, of 115 atoms whose images lie 12.2 Å apart, and corrected them likewise. That changed their energies by +0.04 eV at +1, +0.02 eV at +1 with the hole trapped, +0.05 eV at 0, +0.08 eV at −1, +0.14 eV at −2, +0.04 eV at −3 and −0.05 eV at −4. The results include those changes, while the structures and the relaxation that follows a capture are the first cell's. Any other charge takes the change of the nearest one that was repeated without a trapped carrier. Counting from the valence-band top, the first cell alone gave (+1/0) at 0.40 eV; (0/−2) at 1.66 eV; (−2/−4) at 2.16 eV.", "At the level (+1/0) the hole is localised on and around one Pt (one with 6 O neighbours). Its energy is taken from the orbital that it empties, in the distorted cell with that orbital filled, since r²SCAN would spread it out, and moves with the valence-band top from r²SCAN to HSE06. The level (0/−2) takes more than one electron at once, but there the charge −1 lies 0.09 eV higher, so near that a negative U isn't shown. The level (−2/−4) takes more than one electron at once (negative U), and there the charge −3 lies 0.25 eV higher.", "At a charge of 0, it has 6 O at 1.97 to 2.17 Å, where Ti had 5 O at 1.74 to 1.98 Å, and lies 0.4 Å off the site. At a charge of −2, it has 4 O at 2.01 Å, where Ti had 5 O at 1.74 to 1.98 Å (of which 1 O is now 2.71 Å away), and one O atom has moved 0.7 Å away from the defect's site. At a charge of −4, it has 2 O at 2.01 Å, where Ti had 5 O at 1.74 to 1.98 Å (of which 3 O are now 2.61 to 3.16 Å away), and lies 1.1 Å off the site, and one O atom has moved 0.7 Å away from the defect's site. At a charge of +1 the defect has the localised hole. 37% of its orbital is on one Pt, with 33% on one O nearby. The Pt's 6 bonds to O, of 1.97 to 2.17 Å, shorten by between 0.01 and 0.09 Å.", "At a charge of −2 the defect can capture a hole from the valence-band top, which frees 1.62 eV. The atoms then move, by 4.4 amu^½ Å in mass-weighted distance, and give 1.00 eV to phonons, so the emission peaks at 0.62 eV. Of that relaxation, 0.21 eV is the correction for the cell's size, mostly for the ions' polarisation beyond it. The motion and its forces are only those within the cell. By the forces that set off that motion, the phonons' mean energy is 47 meV, and so the Huang–Rhys factor is 21. That makes the band 0.51 eV wide at half its height in the cold, and 0.60 eV at 300 K. The two states' parabolas cross 0.10 eV up, which is the classical barrier to capture without light. Any error in HSE06's gap passes into these energies. This capture is at the level (−1/−2), 1.62 eV above the valence-band top and 1.44 eV below the conduction-band bottom. That isn't among the levels above, since the state at a charge of −1 misses being stable by 0.09 eV where it comes nearest. In that state, with one unpaired electron and 81% of the atoms' spin on one Pt and one O, it has 5 O at 2.01 to 2.26 Å, where Ti had 5 O at 1.74 to 1.98 Å. Stiff modes rule the phonons' mean energy, so the Huang–Rhys factor is a lower bound. This isn't the light of a transition within Pt's own d or f shells, which wasn't calculated. In our tests of an earlier version of this method in GaN, emission peaks were 0.15 to 0.9 eV too low, or 4 to 26% of its gap.", "Where Pt has a partly filled d or f shell, its levels are less sure, since r²SCAN misplaces such a shell.", "These further numbers aren't settled. A state at a charge of +2 isn't counted, since this method can't put a further, loosely held hole on the same footing as the trapped first one. If it is counted, then by r²SCAN's own states, at +4, +3, +2, +1, 0, −1, −2, −3 and −4, without the trapped one, (+2/+1) lies 0.01 eV above the valence-band top.", "O₂ is taken as no richer than at 1000 K and 1 bar, and all else is at 0 K. With the Fermi level less than 0.85 eV below the conduction-band bottom its energy is below zero, so it would form until it had pushed the Fermi level back.", "In such a compound of Pb and Ti, HSE06's gap may be too wide as well as too narrow, and the levels' depths err with it. The edges' error also passes into the formation energies of charged states, and of those with a shallow or localised carrier.", "The chemical potentials rest on energies at 0 K in r²SCAN, by our DFT code, of the elements, the host and any competing phases, each relaxed within its symmetry and searched for lower magnetic states in small cells. Those phases were picked from lists of known and predicted crystals by earlier calculations and learned potentials' estimates, so one may have been missed. Unmeasured cells that seem to be only the host with a little of the guest weren't counted."], "on HSE06": ["Our DFT code then relaxed the perfect cell and twelve of the defect's structures in HSE06, on the same lattice. The perfect cell's atoms moved by up to 0.04 Å, which gained 0.22 eV, and the defect's structures were given the same moves beforehand. The valence-band top and the gap of 3.12 eV are HSE06's by our DFT code for the crystal's own cell, whose atoms were relaxed likewise, but on a k-mesh and with its symmetry kept. That widened the gap by 0.06 eV.", "At each structure's end our DFT code searched for a lower electronic state, with the net spin free. The atoms were held in that search, so it can miss a state that is lower only once they have moved. For the states that count it found none more than 0.03 eV lower.", "At a charge of +4 the defect was also relaxed from the structure and spin that it has in DD-RSH-CAM, which gave no clearly lower state that it holds tightly. At a charge of +3 the defect was also relaxed from the structure and spin that it has in DD-RSH-CAM, which gave no clearly lower state that it holds tightly.", "With r²SCAN, VASP also relaxed the states that are stable or nearly so in a larger supercell, of 115 atoms whose images lie 12.2 Å apart, and corrected them likewise. That changed their energies by +0.02 eV at +1, +0.05 eV at 0, +0.08 eV at −1, +0.14 eV at −2, +0.04 eV at −3 and −0.05 eV at −4. HSE06 wasn't run in that cell, and its energies at those charges are given the same changes. Any other charge takes the change of the nearest one that was repeated without a trapped carrier. Where its own hole is spread and not trapped, that state takes the change of the one without it.", "As the Fermi level rises through the gap, the defect's charge goes from +1 to 0, then −2, then −4. (+1/0) lies 0.21 eV above the valence-band top and 2.91 eV below the conduction-band bottom. (0/−2) lies 1.66 eV above the valence-band top and 1.46 eV below the conduction-band bottom. It takes more than one electron at once (negative U), and there the charge −1 lies 0.14 eV higher. (−2/−4) lies 2.15 eV above the valence-band top and 0.96 eV below the conduction-band bottom. It takes more than one electron at once (negative U), and there the charge −3 lies 0.28 eV higher.", "Counting from the valence-band top, the study from r²SCAN's energies, in HSE06's gap of 3.06 eV on r²SCAN's structure, has (+1/0) at 0.43 eV; (0/−2) at 1.71 eV; (−2/−4) at 2.07 eV. That study's energy at a charge of +1 isn't plain r²SCAN's, whose self-interaction tends to spread a carrier. The trapped hole's energy is taken from its orbital, as calculated in the same structure without that carrier.", "At a charge of 0, it has 6 O at 1.96 to 2.18 Å, where Ti had 5 O at 1.70 to 1.98 Å, and lies 0.4 Å off the site. At a charge of +1, with one unpaired electron and 58% of the atoms' spin on one O, it has 6 O at 1.87 to 2.10 Å, where Ti had 5 O at 1.70 to 1.98 Å, and lies 0.4 Å off the site. At a charge of −2, it has 4 O at 2.01 Å, where Ti had 5 O at 1.70 to 1.98 Å (of which 1 O is now 2.75 Å away), and lies 0.3 Å off the site, and one O atom has moved 0.8 Å away from the defect's site. At a charge of −4, it has 2 O at 1.98 to 2.01 Å, where Ti had 5 O at 1.70 to 1.98 Å (of which 3 O are now 2.67 to 3.20 Å away), and lies 1.2 Å off the site, and one O atom has moved 0.8 Å away from the defect's site.", "In HSE06 some of the charge is in a band at a charge of +4, so that state is left out.", "The defect's own relaxation in HSE06 gained 0.06 eV at +2, 0.04 eV at +1, 0.02 eV at 0, 0.01 eV at −1, 0.04 eV at −2, 0.06 eV at −3 and 0.08 eV at −4. With self-interaction taken out, the study in r²SCAN traps a hole 0.43 eV from the valence-band top, at a charge of +1. Methods can differ by half an eV or more on such a carrier, even on one structure.", "The following capture's numbers are only for information, and aren't settled, since one of its two states isn't counted as stable. At a charge of −1 the defect can capture an electron from the conduction-band bottom, which frees 1.60 eV. The atoms then move, by 4.4 amu^½ Å in mass-weighted distance, and give 1.37 eV to phonons, so the emission peaks at 0.23 eV. Of that relaxation, 0.33 eV is the correction for the cell's size, mostly for the ions' polarisation beyond it. The motion and its forces are only those within the cell. By the forces that set off that motion, the phonons' mean energy is 50 meV, and so the Huang–Rhys factor is 27. That makes the band 0.62 eV wide at half its height in the cold, and 0.71 eV at 300 K. The two states' parabolas cross 0.01 eV up, which is the classical barrier to capture without light. Any error in HSE06's gap passes into these energies. This capture is at the level (−1/−2), 1.51 eV above the valence-band top and 1.60 eV below the conduction-band bottom. That isn't among the levels above, since the state at a charge of −1 misses being stable by 0.14 eV where it comes nearest. In that state, with one unpaired electron and 81% of the atoms' spin on one Pt and one O, it has 5 O at 2.01 to 2.25 Å, where Ti had 5 O at 1.70 to 1.98 Å.", "Where Pt has a partly filled d or f shell, its levels are less sure, since its starting structures and spins come from semilocal functionals, and a hybrid too can misplace such a shell.", "These further numbers aren't settled. A state at a charge of +3 isn't counted, since a carrier is held only weakly or loosely, and a distortion that wasn't calculated might trap it. If it is counted, then by HSE06's own states, at +4, +3, +2, +1, 0, −1, −2, −3 and −4, the uncounted state at a charge of +3 misses being stable by 0.71 eV. The energy of so spread a hole depends on the cell. At its one k-point, the perfect crystal's highest filled level lies 0.53 eV below the valence-band top, and the hole gains up to 0.16 eV by exchange with itself.", "In such a compound of Pb and Ti, HSE06's gap may be too wide as well as too narrow, and the levels' depths err with it.", "The search can miss holes that are trapped on separate anions, and the hybrid was given a further start for them only where its notes say so, on one choice of atoms. So a state with several holes may lie lower than any here, by some tenths of an eV or more, which would move or add levels on the valence band's side."], "on DD-RSH-CAM": ["Our DFT code then relaxed the perfect cell and ten of the defect's structures in DD-RSH-CAM, on the same lattice. The perfect cell's atoms moved by up to 0.05 Å, which gained 0.43 eV, and the defect's structures were given the same moves beforehand. The valence-band top and the gap of 3.86 eV are DD-RSH-CAM's by our DFT code for the crystal's own cell, whose atoms were relaxed likewise, but on a k-mesh and with its symmetry kept. That widened the gap by 0.10 eV. DD-RSH-CAM's share of exact exchange falls from 100% at short range to 17% at long range, which is the inverse of the crystal's electronic permittivity, and is half way between at 0.3 Å. Where a band edge is made of d levels whose shell isn't full, DD-RSH-CAM's gap can be far too wide: by 1 to 3 eV in the monoxides from MnO to NiO (Liu et al., 2020, J. Phys.: Condens. Matter 32, 015502). In our tests it is 0.7 eV too wide in TiO₂, whose shell is empty, and in LiCoO₂, whose cobalt has no moment, it is 6.5 eV where HSE06 gives 4.2.", "At each structure's end our DFT code searched for a lower electronic state, with the net spin free. The atoms were held in that search, so it can miss a state that is lower only once they have moved. For the states that count it found none more than 0.03 eV lower.", "With r²SCAN, VASP also relaxed the states that are stable or nearly so in a larger supercell, of 115 atoms whose images lie 12.2 Å apart, and corrected them likewise. That changed their energies by +0.02 eV at +1, +0.05 eV at 0, +0.08 eV at −1, +0.14 eV at −2, +0.04 eV at −3 and −0.05 eV at −4. DD-RSH-CAM wasn't run in that cell, and its energies at those charges are given the same changes. Any other charge takes the change of the nearest one that was repeated without a trapped carrier. Where its own hole is spread and not trapped, that state takes the change of the one without it.", "As the Fermi level rises through the gap, the defect's charge goes from +1 to 0, then −2, then −4. (+1/0) lies 0.65 eV above the valence-band top and 3.21 eV below the conduction-band bottom. (0/−2) lies 1.73 eV above the valence-band top and 2.13 eV below the conduction-band bottom. It takes more than one electron at once (negative U), and there the charge −1 lies 0.10 eV higher. (−2/−4) lies 2.37 eV above the valence-band top and 1.49 eV below the conduction-band bottom. It takes more than one electron at once (negative U), and there the charge −3 lies 0.19 eV higher.", "Counting from the valence-band top, the study from r²SCAN's energies, in HSE06's gap of 3.1 eV, has (+1/0) at 0.43 eV; (0/−2) at 1.71 eV; (−2/−4) at 2.07 eV. That puts (+1/0) 2.62 eV, (0/−2) 1.34 eV and (−2/−4) 0.99 eV below HSE06's conduction-band bottom. That study's energy at a charge of +1 isn't plain r²SCAN's, whose self-interaction tends to spread a carrier. The trapped hole's energy is taken from its orbital, as calculated in the same structure without that carrier.", "At a charge of 0, it has 6 O at 1.94 to 2.20 Å, where Ti had 5 O at 1.69 to 1.98 Å, and lies 0.4 Å off the site. At a charge of +1, with one unpaired electron and 75% of the atoms' spin on one O, it has 6 O at 1.88 to 2.08 Å, where Ti had 5 O at 1.69 to 1.98 Å, and lies 0.5 Å off the site. At a charge of −2, it has 4 O at 2.01 Å, where Ti had 5 O at 1.69 to 1.98 Å (of which 1 O is now 2.77 Å away), and lies 0.3 Å off the site, and one O atom has moved 0.8 Å away from the defect's site. At a charge of −4, it has 2 O at 1.97 to 2.01 Å, where Ti had 5 O at 1.69 to 1.98 Å (of which 3 O are now 2.71 to 3.24 Å away), and lies 1.2 Å off the site, and one O atom has moved 0.8 Å away from the defect's site.", "The defect's own relaxation in DD-RSH-CAM gained 0.54 eV at +4, 0.42 eV at +3, 0.14 eV at +1, 0.02 eV at 0, 0.03 eV at −1, 0.10 eV at −2, 0.17 eV at −3 and 0.18 eV at −4. With self-interaction taken out, the study in r²SCAN traps a hole 0.43 eV from the valence-band top, at a charge of +1. Methods can differ by half an eV or more on such a carrier, even on one structure.", "The following capture's numbers are only for information, and aren't settled, since one of its two states isn't counted as stable. At a charge of 0 the defect can capture an electron from the conduction-band bottom, which frees 2.02 eV. The atoms then move, by 5.3 amu^½ Å in mass-weighted distance, and give 1.66 eV to phonons, so the emission peaks at 0.36 eV. Of that relaxation, 0.29 eV is the correction for the cell's size, mostly for the ions' polarisation beyond it. The motion and its forces are only those within the cell. By the forces that set off that motion, the phonons' mean energy is 59 meV, and so the Huang–Rhys factor is 28. That makes the band 0.74 eV wide at half its height in the cold, and 0.82 eV at 300 K. The two states' parabolas cross 0.02 eV up, which is the classical barrier to capture without light. Any error in DD-RSH-CAM's gap passes into these energies. This capture is at the level (0/−1), 1.84 eV above the valence-band top and 2.02 eV below the conduction-band bottom. That isn't among the levels above, since the state at a charge of −1 misses being stable by 0.10 eV where it comes nearest. In that state, with one unpaired electron and 84% of the atoms' spin on one Pt and one O, it has 5 O at 2.01 to 2.26 Å, where Ti had 5 O at 1.69 to 1.98 Å.", "Where Pt has a partly filled d or f shell, its levels are less sure, since its starting structures and spins come from semilocal functionals, and a hybrid too can misplace such a shell.", "These further numbers aren't settled. A state at a charge of +2 isn't counted, since a carrier is held only weakly or loosely, and a distortion that wasn't calculated might trap it. If it is counted, then by DD-RSH-CAM's own states, at +4, +3, +2, +1, 0, −1, −2, −3 and −4, the uncounted state at a charge of +2 misses being stable by 0.14 eV. The energy of so spread a hole depends on the cell. At its one k-point, the perfect crystal's highest filled level lies 0.52 eV below the valence-band top, and the hole gains up to 0.33 eV by exchange with itself.", "The search can miss holes that are trapped on separate anions, and the hybrid was given a further start for them only where its notes say so, on one choice of atoms. So a state with several holes may lie lower than any here, by some tenths of an eV or more, which would move or add levels on the valence band's side."]}, "run_times": ["HSE06 single point, with a search for lower states, in our DFT code, 2 runs (60 atoms): 168 to 396 s each on 8 vCPUs (AMD EPYC).", "HSE06 relaxation, with a search for lower states, in our DFT code, 13 runs (60 atoms): 192 to 6,956 s each on 8 vCPUs (AMD EPYC, Intel Xeon).", "HSE06 band edges of the host in our DFT code (5 atoms): 8 s on 16 vCPUs (AMD EPYC).", "HSE06 relaxation of the host's own cell in our DFT code (5 atoms): 46 s on 8 vCPUs (Intel Xeon).", "HSE06 band edges of the host in our DFT code (5 atoms): 23 s on 8 vCPUs (Intel Xeon).", "DD-RSH-CAM single point, with a search for lower states, in our DFT code, 2 runs (60 atoms): 433 to 1,765 s each on 8 vCPUs (AMD EPYC).", "DD-RSH-CAM relaxation, with a search for lower states, in our DFT code, 12 runs (60 atoms): 430 to 8,762 s each on 8 vCPUs (AMD EPYC, Intel Xeon).", "DD-RSH-CAM band edges of the host in our DFT code (5 atoms): 13 s on 16 vCPUs (AMD EPYC).", "DD-RSH-CAM relaxation of the host's own cell in our DFT code (5 atoms): 74 s on 8 vCPUs (Intel Xeon).", "DD-RSH-CAM band edges of the host in our DFT code (5 atoms): 29 s on 8 vCPUs (AMD EPYC).", "HSE06 single point of a reference in our DFT code, 2 runs (1 to 2 atoms): 17 to 37 s each on 8 vCPUs (AMD EPYC).", "r²SCAN single point, with a search for lower states, in our DFT code, 5 runs (60 atoms): 46 to 148 s each on 8 vCPUs (AMD EPYC, Intel Xeon).", "r²SCAN single point of a reference in our DFT code, 2 runs (1 to 2 atoms): 3 to 24 s each on 8 vCPUs (AMD EPYC, Intel Xeon)."]}